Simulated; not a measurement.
{"material": "amorphous SiO₂/largely crystalline HfO₂ with an oxide layer of 50% Hg and 50% Ta", "family": "dipole layers between amorphous silica and largely crystalline hafnia", "design": {"dopant": "Hg", "codopant": "Ta", "share": 50}, "added_cations_1e14_per_cm2": {"Hg": 3.63, "Ta": 3.63}, "method": "Learned potentials made this structure. NEP89 quenched the two films, and PET-MAD relaxed them, and then, with every mass set to 25 u, melted the middle of the stack at 5000 K, held it at 3200 K for 4.5 ps, cooled it to 1400 K in 9 ps and then to 100 K, and relaxed it. r²SCAN at 500 eV (PAW, Γ point, dipole correction) then relaxed it for up to 12 steps, towards 0.12 eV/Å. Atoms tagged 0 stayed where the potentials put them, and those tagged 2 moved as one body. The undoped stacks' and crystalline oxides' values were calculated beforehand in the DFT code, with the same PAW files. A threshold shift is the vacuum step of a blank, which is the same stack with a layer of HfO₂, less this stack's.", "check_against_measurements": "This method missed its check: for six elements, differences between mean shifts were 0.32 V off, where 0.25 was allowed and predicting no change gives 0.44. That supports a large change's direction, and not its size. The other quantities are unchecked. No measured shift was compared for Hg.", "limits": "There is no silicon channel, gate metal or fixed charge, and the layer was put at the interface by hand. The potentials have no explicit long-range electrostatics. PET-MAD's energies favour large dipoles more than r²SCAN's do, so it probably exaggerates differences between layers. The slab's free faces can set its gap. The melt's height is fixed by an assumed volume for each oxide, which the added thickness mostly repeats.", "note": "This is one small glass. Its step scatters from glass to glass by 0.6 to 1.2 V, depending on the layer, so only the mean of many is a prediction. A state's shares are as the DFT code divides it among the atoms, and another division would give other shares.", "zero_of_the_shifts": "The blank only adds HfO₂ to HfO₂, which should shift nothing, yet its vacuum step lies 0.26 ± 0.05 V from that of the stack with no layer, for an unknown cause. So the zero of these shifts is unsure by about that much, and those from the blank were mostly more negative than the measured ones.", "left_out_of_the_mean_because": "the gap was under 0.2 eV", "r2SCAN": {"vacuum_step_hafnia_less_silica_eV": -0.42, "slab_gap_eV": 0.028, "highest_filled_state_shares": {"O": 0.95, "Si": 0.0, "Hf": 0.05, "Ta": 0.0, "Hg": 0.0}, "lowest_empty_state_shares": {"O": 0.51, "Si": 0.01, "Hf": 0.02, "Ta": 0.0, "Hg": 0.45}, "threshold_shift_V": -1.041, "largest_force_left_eV_per_angstrom": 0.087, "dopants": {"Hg": {"effective_coordination_number": 1.91, "oxygen_bond_angstrom": 2.093, "share_of_its_oxygens_on_Si": 0.57, "share_of_its_oxygens_on_Hf": 0.43}, "Ta": {"effective_coordination_number": 5.53, "oxygen_bond_angstrom": 1.954, "share_of_its_oxygens_on_Si": 0.11, "share_of_its_oxygens_on_Hf": 0.78}}, "Si_O_Si_bridges": 42, "oxygens_on_one_Si": 12, "O_O_bonds": 0}, "structure_from_the_learned_potentials": {"cell_angstrom": [10.5, 10.5, 29.0], "elements": "O Si O O O O O O O O O O O Si Si Si O O Si Si O O O O Si Si O Si Si O Si O Si O O O O Si O Si Si O O O Si O O O O O Si O O O O O O O Si O Si O Si O O Si Si Si Si O O O Hf O O Hf Hf O O O O O O O O O O O O Hf O O O Hf O Hf O O O O O O Hf O Hf O O Hf Hf Hf O O Hf O O O Hf Hf O O O O Hf O Hf Hf O Hf O Hf O Hf O O Hf Hf O O O Hf O O O Hf O Ta Ta O O O O Hg Ta O Hg O O O O Hg Hg O O O O Ta", "tags": "0110011100010000110011011111000110010011100000101001011000011110001100111112112222211121222111121121222111221121222211221121212211222112221112121111111111111111111111", "positions_angstrom": [[9.02, 7.674, 5.89], [6.166, 7.736, 17.276], [3.039, 6.57, 10.591], [6.569, 7.898, 8.5], [5.704, 0.952, 7.542], [2.691, 8.347, 12.348], [6.847, 6.489, 12.607], [2.523, 1.924, 9.187], [7.184, 9.766, 5.952], [5.627, 4.313, 5.324], [6.888, 3.154, 7.209], [1.047, 2.956, 11.144], [9.786, 10.264, 5.85], [10.114, 6.482, 6.228], [3.222, 9.884, 6.17], [6.782, 3.162, 5.581], [0.007, 9.276, 11.729], [8.283, 1.555, 16.072], [4.653, 4.762, 6.59], [9.652, 3.538, 5.865], [5.703, 6.086, 10.226], [0.566, 6.976, 10.184], [3.261, 10.345, 7.722], [5.82, 2.724, 9.569], [5.72, 5.702, 11.828], [1.889, 6.24, 9.55], [2.125, 10.002, 10.146], [10.013, 7.771, 11.103], [9.175, 4.836, 8.487], [6.327, 1.685, 5.09], [5.993, 0.391, 6.018], [7.051, 10.029, 10.103], [3.054, 9.731, 11.532], [0.166, 2.249, 5.723], [3.303, 5.57, 6.165], [9.743, 7.122, 12.52], [5.41, 5.811, 7.556], [2.508, 6.942, 6.582], [4.566, 9.648, 10.937], [5.302, 2.799, 11.1], [7.722, 8.827, 9.215], [2.224, 7.022, 8.175], [3.272, 8.268, 6.09], [9.987, 6.098, 7.82], [8.67, 9.215, 6.381], [1.891, 0.118, 5.549], [8.666, 8.005, 10.246], [4.352, 3.371, 7.426], [5.75, 1.338, 11.719], [10.084, 5.055, 5.418], [0.534, 0.724, 6.252], [9.767, 4.456, 9.91], [1.067, 7.062, 5.871], [2.855, 0.426, 12.604], [5.938, 4.058, 11.887], [8.748, 9.251, 8.002], [8.274, 3.358, 5.009], [9.363, 3.619, 7.448], [5.638, 2.512, 8.015], [3.7, 3.168, 11.067], [6.024, 10.198, 11.419], [4.336, 6.108, 12.635], [10.023, 3.582, 11.249], [4.597, 10.316, 5.45], [0.81, 0.624, 7.882], [6.348, 6.304, 8.756], [2.331, 3.191, 10.177], [2.881, 6.704, 12.204], [2.168, 0.381, 8.772], [7.698, 5.417, 8.751], [6.558, 9.387, 12.686], [2.002, 4.599, 9.371], [0.943, 7.721, 16.903], [7.206, 0.348, 18.02], [6.889, 1.081, 20.416], [1.994, 0.811, 23.558], [3.694, 7.553, 18.744], [2.111, 6.39, 18.093], [3.743, 7.21, 23.99], [3.743, 10.017, 23.931], [7.242, 10.019, 23.939], [7.245, 1.96, 23.989], [3.744, 4.768, 23.936], [7.124, 3.78, 20.363], [7.726, 6.116, 19.527], [3.711, 8.83, 20.307], [8.983, 4.814, 21.982], [0.34, 3.642, 20.387], [8.992, 7.536, 22.175], [8.992, 0.814, 23.561], [5.492, 10.062, 21.977], [9.017, 2.28, 19.091], [4.871, 1.051, 18.119], [5.615, 10.296, 19.688], [0.308, 0.933, 20.142], [1.994, 6.062, 23.563], [5.449, 6.444, 18.086], [9.506, 9.722, 18.499], [8.982, 10.063, 21.977], [8.951, 2.352, 11.197], [7.241, 4.77, 23.944], [5.492, 4.814, 21.982], [5.494, 0.812, 23.562], [3.785, 0.872, 20.301], [8.941, 4.525, 19.768], [2.191, 8.905, 18.151], [3.743, 1.958, 23.989], [0.244, 3.398, 22.463], [8.607, 10.04, 16.692], [1.726, 5.248, 19.803], [1.991, 4.81, 21.98], [7.414, 8.974, 20.257], [3.745, 8.648, 22.46], [1.994, 2.283, 22.171], [5.494, 7.535, 22.177], [1.991, 10.058, 21.976], [6.389, 2.054, 17.064], [1.864, 10.053, 19.842], [0.241, 10.018, 23.928], [0.244, 7.21, 23.989], [0.313, 8.729, 20.384], [2.099, 1.156, 18.481], [0.244, 8.647, 22.459], [5.142, 3.512, 18.241], [7.243, 3.403, 22.466], [8.68, 0.43, 19.956], [7.245, 7.212, 23.991], [3.744, 3.399, 22.462], [2.133, 3.582, 18.629], [7.152, 7.837, 14.083], [0.245, 1.959, 23.988], [8.992, 6.064, 23.566], [5.496, 2.286, 22.177], [3.722, 6.024, 20.059], [9.044, 7.742, 19.35], [5.494, 6.063, 23.567], [8.994, 2.287, 22.175], [0.242, 4.768, 23.934], [9.885, 7.102, 17.692], [5.576, 4.918, 19.674], [3.996, 3.544, 20.413], [1.993, 7.532, 22.173], [10.391, 6.104, 20.002], [7.243, 8.652, 22.463], [0.137, 1.934, 16.952], [3.692, 2.275, 19.003], [9.249, 3.256, 16.507], [8.183, 9.35, 14.876], [7.537, 3.799, 17.06], [5.396, 1.809, 15.444], [7.675, 8.211, 17.544], [0.08, 9.241, 13.946], [10.239, 5.812, 13.945], [5.946, 7.626, 15.669], [2.525, 3.598, 14.21], [0.902, 6.74, 15.184], [9.876, 4.459, 12.557], [9.967, 4.222, 15.102], [5.178, 8.848, 18.031], [9.694, 0.567, 11.372], [4.144, 1.125, 14.051], [8.67, 6.562, 14.636], [1.667, 5.913, 12.885], [10.085, 4.196, 18.005], [0.134, 9.445, 15.982], [0.51, 2.345, 18.76]]}, "structure_after_r2SCAN": {"cell_angstrom": [10.5, 10.5, 29.0], "elements": "O Si O O O O O O O O O O O Si Si Si O O Si Si O O O O Si Si O Si Si O Si O Si O O O O Si O Si Si O O O Si O O O O O Si O O O O O O O Si O Si O Si O O Si Si Si Si O O O Hf O O Hf Hf O O O O O O O O O O O O Hf O O O Hf O Hf O O O O O O Hf O Hf O O Hf Hf Hf O O Hf O O O Hf Hf O O O O Hf O Hf Hf O Hf O Hf O Hf O O Hf Hf O O O Hf O O O Hf O Ta Ta O O O O Hg Ta O Hg O O O O Hg Hg O O O O Ta", "tags": "0110011100010000110011011111000110010011100000101001011000011110001100111112112222211121222111121121222111221121222211221121212211222112221112121111111111111111111111", "positions_angstrom": [[9.02, 7.674, 5.89], [6.463, 7.739, 17.002], [3.164, 6.635, 10.5], [6.569, 7.898, 8.5], [5.704, 0.952, 7.542], [2.738, 8.309, 12.326], [7.081, 6.433, 12.446], [2.536, 1.915, 9.211], [7.184, 9.766, 5.952], [5.627, 4.313, 5.324], [6.888, 3.154, 7.209], [1.068, 2.958, 11.179], [9.786, 10.264, 5.85], [10.114, 6.482, 6.228], [3.222, 9.884, 6.17], [6.782, 3.162, 5.581], [0.076, 9.295, 11.545], [8.48, 1.507, 15.69], [4.653, 4.762, 6.59], [9.652, 3.538, 5.865], [5.707, 6.032, 10.205], [0.621, 6.918, 10.223], [3.261, 10.345, 7.722], [5.812, 2.734, 9.568], [5.872, 5.674, 11.784], [1.947, 6.24, 9.55], [2.159, 9.981, 10.125], [10.044, 7.773, 11.061], [9.175, 4.836, 8.487], [6.327, 1.685, 5.09], [5.993, 0.391, 6.018], [7.072, 10.025, 10.075], [3.064, 9.71, 11.498], [0.166, 2.249, 5.723], [3.303, 5.57, 6.165], [9.816, 7.201, 12.529], [5.41, 5.811, 7.556], [2.508, 6.942, 6.582], [4.582, 9.652, 10.938], [5.339, 2.783, 11.102], [7.737, 8.808, 9.203], [2.224, 7.022, 8.175], [3.272, 8.268, 6.09], [9.987, 6.098, 7.82], [8.67, 9.215, 6.381], [1.891, 0.118, 5.549], [8.681, 7.964, 10.221], [4.352, 3.371, 7.426], [5.771, 1.319, 11.7], [10.084, 5.055, 5.418], [0.534, 0.724, 6.252], [9.831, 4.417, 9.857], [1.067, 7.062, 5.871], [2.786, 0.384, 12.591], [5.979, 4.028, 11.899], [8.748, 9.251, 8.002], [8.274, 3.358, 5.009], [9.363, 3.619, 7.448], [5.638, 2.512, 8.015], [3.714, 3.131, 11.12], [6.053, 10.191, 11.382], [4.522, 6.173, 12.6], [10.028, 3.581, 11.215], [4.597, 10.316, 5.45], [0.81, 0.624, 7.882], [6.348, 6.304, 8.756], [2.348, 3.179, 10.193], [3.074, 6.706, 12.107], [2.168, 0.381, 8.772], [7.698, 5.417, 8.751], [6.597, 9.365, 12.627], [2.074, 4.6, 9.418], [1.275, 7.731, 16.612], [7.462, 0.359, 17.681], [7.171, 1.132, 20.034], [2.319, 0.826, 23.198], [4.001, 7.548, 18.429], [2.428, 6.379, 17.74], [4.068, 7.225, 23.63], [4.068, 10.032, 23.57], [7.567, 10.034, 23.578], [7.57, 1.975, 23.628], [4.069, 4.783, 23.576], [7.445, 3.785, 19.993], [8.066, 6.135, 19.208], [4.034, 8.864, 19.953], [9.308, 4.829, 21.622], [0.666, 3.638, 20.019], [9.317, 7.55, 21.814], [9.318, 0.828, 23.2], [5.817, 10.077, 21.617], [9.318, 2.295, 18.741], [5.138, 1.024, 17.74], [5.905, 10.287, 19.349], [0.632, 0.952, 19.805], [2.319, 6.077, 23.202], [5.776, 6.436, 17.792], [9.778, 9.764, 18.215], [9.307, 10.078, 21.616], [8.953, 2.36, 11.2], [7.566, 4.785, 23.584], [5.817, 4.829, 21.621], [5.82, 0.828, 23.202], [4.092, 0.9, 19.962], [9.266, 4.535, 19.424], [2.526, 8.914, 17.817], [4.068, 1.973, 23.628], [0.569, 3.414, 22.102], [8.915, 10.035, 16.407], [2.061, 5.227, 19.468], [2.316, 4.825, 21.62], [7.72, 9.017, 19.91], [4.07, 8.663, 22.099], [2.319, 2.298, 21.811], [5.819, 7.55, 21.817], [2.316, 10.074, 21.615], [6.623, 2.045, 16.708], [2.195, 10.069, 19.496], [0.566, 10.032, 23.568], [0.569, 7.225, 23.628], [0.643, 8.737, 20.018], [2.416, 1.146, 18.107], [0.569, 8.662, 22.098], [5.459, 3.483, 17.902], [7.568, 3.418, 22.105], [8.999, 0.467, 19.665], [7.57, 7.226, 23.631], [4.069, 3.414, 22.102], [2.445, 3.569, 18.252], [7.368, 7.838, 13.888], [0.57, 1.974, 23.627], [9.317, 6.079, 23.205], [5.821, 2.3, 21.816], [4.025, 6.042, 19.731], [9.369, 7.752, 19.076], [5.82, 6.078, 23.206], [9.319, 2.302, 21.814], [0.567, 4.783, 23.573], [10.199, 7.182, 17.39], [5.884, 4.908, 19.358], [4.285, 3.578, 20.043], [2.318, 7.548, 21.813], [10.735, 6.1, 19.649], [7.568, 8.667, 22.102], [0.348, 1.801, 16.655], [3.997, 2.274, 18.656], [9.516, 3.159, 16.223], [8.539, 9.249, 14.594], [7.816, 3.742, 16.747], [5.466, 1.994, 15.108], [7.972, 8.228, 17.218], [0.405, 9.346, 13.723], [10.217, 5.804, 13.897], [6.129, 7.663, 15.408], [2.704, 3.86, 13.63], [1.051, 6.766, 14.87], [9.838, 4.558, 12.431], [10.377, 4.078, 14.84], [5.491, 8.85, 17.74], [9.693, 0.564, 11.272], [4.099, 1.205, 13.933], [8.681, 6.36, 14.67], [1.931, 5.702, 12.699], [10.403, 4.16, 17.641], [0.47, 9.496, 15.754], [0.837, 2.33, 18.425]]}, "run_times": ["melt and quench of 2 cells with the learned potential PET-MAD, 64 runs (166 atoms): 2,967 to 5,848 s each on 4 vCPUs (AMD EPYC, Intel Xeon).", "r²SCAN relaxation, 120 runs (166 atoms): 178 to 1,209 s each on 16 vCPUs (AMD EPYC, Intel Xeon).", "HSE06 single point, 3 runs (166 atoms): 631 to 930 s each on 16 vCPUs (AMD EPYC, Intel Xeon)."]}